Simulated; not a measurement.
{"formula": "HfV5Ga6", "space_group": "Cmmm", "property": "Bader charges", "method": {"name": "r²SCAN, with Bader's analysis of the density", "program": "our DFT code", "known_error": "In our tests on over 100 crystals, our DFT code's and VASP's mean charges of an element differed by 0.01 e in the median, and by about 0.3 e at most, in perchlorates, where our DFT code's match a calculation with all the electrons."}, "notes": ["Sites are numbered by element in the order of the structure's list, and are given only where an element's atoms differ by 0.05 e or more.", "A Bader charge is not an oxidation state: in a salt it's usually smaller, and in an alloy it also counts how the atoms share the space.", "Our own script averages the atoms' charges, and gives any maximum of the density on a bond between two like atoms of a non-metal or metalloid to those atoms.", "Electrons between the atoms, as in an electride, count as an atom's unless the density has a maximum there.", "The values leave out spin–orbit coupling.", "The remaining notes are on the crystal's structure and ground state.", "r²SCAN's large moments on V made several metals' volumes over 5% too large in our tests."], "caution": "The crystal's structure or ground state is in some doubt; see the notes after the results.", "structure": {"cell": {"a": 3.946, "b": 11.576, "c": 7.865}, "sites": [["Hf", "2a", 0, 0, 0], ["V", "2d", 0, 0, 0.5], ["V", "4i", 0, 0.3211, 0], ["V", "4j", 0, 0.3306, 0.5], ["Ga", "4l", 0, 0.5, 0.2555], ["Ga", "8n", 0, 0.1678, 0.256]], "relaxed_in": "r²SCAN", "starting_structure": "a calculated one from the Alexandria database"}, "values": {"mean_charges_e": {"Hf": 1.08, "V": 0.63, "Ga": -0.7}, "charges_of_unlike_sites_e": {"V1": 0.69, "V2": 0.56, "V3": 0.66}, "mean_basin_volumes_Å3": {"Hf": 14.9, "V": 12.3, "Ga": 17.2}}, "ground_state": {"method": "r²SCAN", "program": "our DFT code", "energy_above_hull_meV_per_atom": 67, "magnetic_order": "antiferromagnetic"}, "notes_on_the_results": {"notes": ["The remaining notes are on the crystal's structure and ground state.", "Only some starts reach its moments, and DFT often gives such a metal moments that the real one lacks, so this one's may not be real."]}, "run_times": {"this_property": ["Our DFT code, r²SCAN single point with Bader charges (24 atoms, 270 k-points, spin-polarised): 2.0 min on 16 vCPUs (Intel Xeon)."]}}